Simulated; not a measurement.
{"formula": "CoAlO3", "space_group": "R-3", "property": "relaxed structure and formation energy", "method": {"name": "r²SCAN+U (U = 2.3 eV on Co)", "program": "dft", "known_error": "On oxides and halides with a U in our tests, it missed measured formation enthalpies by 0.03 eV per atom and volumes by 1% on average. Its competing phases and elements may have used one too. Put on one zero, their energies agreed within 0.13 meV per atom in nine of ten, but about one magnetic run in fifty ended in another state."}, "notes": ["A learned potential took the relaxation's first steps, and DFT finished it. No distortion of lower symmetry was looked for, except any that an order of spins or orbitals brings, so the crystal may be unstable against one.", "The hull is built from a list of measured and predicted phases of these elements, in the same method. Most of those were relaxed by a learned potential and then loosely by DFT, which in a few left the potential's cell as it was.", "The energies of the metals with a U, and of O₂, F₂ and Cl₂, each have a shift that is fitted to measured formation enthalpies.", "The formation energy is relative to Co's fitted energy, fcc Al and O₂'s fitted energy.", "The relaxed crystal is itself among the listed phases, one from the Materials Project.", "In a compound of low-spin Fe, Co or Ni without moments, the gap in r²SCAN+U can be too wide as well as too narrow."], "structure": {"cell": {"a": 4.777, "c": 12.961}, "sites": [["Co", "6c", 0, 0, 0.1556], ["Al", "6c", 0, 0, 0.3537], ["O", "18f", 0.0008, 0.3048, 0.251]], "relaxed_in": "r²SCAN+U (U = 2.3 eV on Co)", "before_relaxation": {"source": "a calculated one from the Materials Project", "space_group": "R-3", "cell": {"a": 4.828, "c": 13.083}, "sites": [["Co", "6c", 0, 0, 0.1552], ["Al", "6c", 0, 0, 0.3526], ["O", "18f", 0.001, 0.3049, 0.2511]]}}, "values": {"formation_energy_eV_per_atom": -2.261, "energy_above_hull_meV_per_atom": 48, "band_gap_eV": 3.12, "gap_is_direct": true, "least_direct_gap_eV": 3.12, "density_g_per_cm3": 5.21, "volume_Å3_per_atom": 8.54, "magnetic_order": "none", "dimensions_of_bonding": 3, "is_polar": false, "nearest_neighbours_Å": {"Al–O": 1.85, "Co–O": 1.91}, "neighbours": {"Co": "6 O (3 at 1.91 and 3 at 1.92 Å) [CoO₆ octahedron, angles 83 to 98°]", "Al": "6 O (3 at 1.85 and 3 at 1.97 Å) [AlO₆ octahedron, angles 79 to 102°]", "O": "2 Al at 1.85 and 1.97 Å and 2 Co at 1.91 and 1.92 Å"}, "shortest_distances_of_other_pairs_Å": {"Co–Al": 2.57, "Co–Co": 2.77, "Al–Al": 2.81}, "lowest_mixture_of_other_formulas": [{"formula": "Al2O3", "space_group": "R-3c", "share_of_atoms": 0.5, "formation_energy_eV_per_atom": -3.397, "structure_is_from": "the Materials Project"}, {"formula": "Co3O4", "space_group": "Fd-3m", "share_of_atoms": 0.467, "formation_energy_eV_per_atom": -1.309, "structure_is_from": "the Materials Project"}, {"formula": "O2", "share_of_atoms": 0.033}], "energy_above_that_mixture_meV_per_atom": 48}, "notes_on_the_results": {"notes": ["Through its 6 O, Co shares a face with 1 Al, edges with 3 Co, and corners with 9 Al. Through its 6 O, Al shares a face with 1 Co, edges with 3 Al, and corners with 9 Co.", "No other structure of this formula was found to lie lower.", "This is the lowest state found from six collinear starts. With the two compared states relaxed and with the full k-points, this state lies 485 meV per Co below parallel spins. Of the final runs with clear moments, the lowest is antiferromagnetic, with moments of up to 3.0 μB, and lies 469 meV per Co above the ground state.", "Occupations of the d shells' natural orbitals, out of 1 for each spin, with U = 2.3 eV on Co: Co, 1.00 × 3, 0.32 × 2 in both spins.", "A run that starts from free atoms' orbitals, with high parallel spins, ends instead in another insulating state with moments of 3.0 μB. That lies 209 meV per atom above the lowest state that a search of the orbitals finds, with both on a starting guess that a learned potential had relaxed and DFT hadn't.", "The band gap is direct, at a point near k = (0.42, −0.23, 1.05). Here k is in the reciprocal axes of the conventional cell."]}, "run_times": {"relaxation_and_ground_state": ["The learned potential PET-OMat, first guess at the structure, which DFT may not use (10 atoms): 8 s on 4 vCPUs (Intel Xeon).", "r²SCAN+U single point, 8 runs (10 atoms): from 4 s (4×4×4 k-mesh, light settings) to 16 s (432 k-points, spin-polarised) on 4 vCPUs (AMD EPYC), summing to 81 s.", "r²SCAN+U single point, 4 runs (20 atoms, spin-polarised): from 6 s (108 k-points, light settings) to 11 s (256 k-points) on 16 vCPUs (AMD EPYC), summing to 36 s.", "r²SCAN+U search for the lowest filling of the orbitals, 2 runs (10 atoms, 3×3×3 k-mesh, spin-polarised, light settings): 3.2 to 3.8 min each on 4 vCPUs (AMD EPYC).", "r²SCAN+U relaxation (10 atoms, 100 k-points, 5 steps): 10 s on 4 vCPUs (AMD EPYC).", "r²SCAN+U relaxation, 2 runs (spin-polarised): 9 s (10 atoms, 98 k-points, 7 steps) and 11 s (20 atoms, 49 k-points, 6 steps) on 16 vCPUs (AMD EPYC).", "r²SCAN+U single point with band energies, 3 runs (10 atoms, 448 k-points): from 10 s (bands at 15 k-points) to 15 s (bands at 146 k-points) on 4 vCPUs (AMD EPYC), summing to 36 s.", "Together these used 52 vCPU-minutes."]}}